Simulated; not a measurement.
{"formula": "UTcC2", "space_group": "Pnma", "property": "surface energy and work function", "of": {"face": "(1 1 1)", "termination": "C (out of UC), with U at 0.96 Å, Tc at 1.08 Å, C at 1.31 Å, Tc at 1.63 Å, U (out of UC) at 1.73 Å and 4 C at 2.24 Å beneath it as cut"}, "method": {"name": "r²SCAN on a slab", "program": "dft", "known_error": "In our r²SCAN tests on four faces of Fe and Ni, work functions were 0.25 to 1.0 eV too low, and Fe's mean surface energy matched measurement; other magnets' are untested."}, "notes": ["The slab was started in the crystal's magnetic order, and no other was tried at the face.", "Its f electrons can settle in other orbitals than the crystal's, which isn't checked directly. In our tests that moved a metal's surface energy by about 0.1 J/m², and made an oxide's far too high.", "The surface stress is rough: in our test on one face of a metal, it went from 0.8 to 1.9 N/m with the mesh and the thickness.", "The moments are sizes, for each element's outermost atoms, however deep those lie. Each is within a sphere whose radius is about 0.4 of its atom's shortest bond, so a change in that bond at the face changes the value by that alone.", "The cut isn't flat, but goes round some atoms.", "The cut breaks 21.9 U–Tc (3.23 to 3.30 Å), 16.4 U–C (2.38 to 2.50 Å), 10.9 U–U (3.19 to 3.68 Å), 8.2 Tc–C (2.11 to 2.17 Å) and 8.2 Tc–Tc (2.88 to 3.19 Å) bonds per nm², for the two new faces together.", "The slab is bare and stoichiometric. A learned potential (PET-OMat) chose its cut and starting positions, from which r²SCAN relaxed it. A reconstruction may have been missed, and no other thickness was tried.", "The values leave out spin–orbit coupling.", "The remaining notes are on the crystal's structure and ground state.", "A partly filled 5f shell has several states in r²SCAN, and a calculation can end in one that is up to 0.1 eV per atom above the lowest, with another gap and another ranking of the magnetic orders. In our tests, r²SCAN's volumes for metals with moments on uranium ran from 4% too small to 7% too large. In our tests against measurement, r²SCAN bound uranium's carbides too weakly, by 0.05 to 0.3 eV per atom, and most where they have least carbon.", "DFT can miss strong correlation in the 5f bands of uranium, so the real states at the Fermi level may be quite different.", "r²SCAN can give a metal moments that are too large, or that the real one lacks, and can choose the wrong order."], "caution": "Some of these results are doubtful; see the notes after them.", "values": {"surface_energy_J_per_m2": 2.01, "work_function_eV": 3.57, "tensile_surface_stress_averaged_over_directions_N_per_m": 2.2, "outer_atoms_move_out_from_slab_middle_A": {"C": -0.26}, "moment_within_spheres_of_topmost_atoms_μB": {"U": 1.11}, "their_moment_within_spheres_in_the_crystal_μB": {"U": 0.92}}, "structure": {"cell": {"a": 5.631, "b": 3.192, "c": 10.964}, "sites": [["U", "4c", 0.081, 0.25, 0.1421], ["Tc", "4c", 0.4227, 0.25, 0.8981], ["C", "4c", 0.1624, 0.25, 0.7572], ["C", "4c", 0.2405, 0.25, 0.4926]], "relaxed_in": "r²SCAN", "starting_structure": "a calculated one from the Materials Project", "slab": {"atoms": 64, "thickness_A": 10.8, "surface_cell": {"a": 6.47, "b": 11.42, "gamma": 82.1}}}, "ground_state": {"method": "r²SCAN", "program": "dft", "energy_above_hull_meV_per_atom": 0, "magnetic_order": "ferromagnetic"}, "notes_on_the_results": {"notes": ["Those differ slightly, which adds to the error of any difference between the runs, and can by itself fail a check.", "The remaining notes are on the crystal's structure and ground state.", "The ground state's moments on uranium are the spins alone, without the orbital moments that spin–orbit coupling brings. The real moments on uranium, and their order, may be quite different, and in many such metals they vanish."]}, "run_times": {"this_property": ["The learned potential PET-OMat, first guess at the structure, which DFT may not use (16 atoms): 10 s on 4 vCPUs (AMD EPYC).", "The learned potential PET-OMat, screening and relaxations of candidate slabs, 3 runs (at most 96 atoms): from 41 s (1 face) to 3.1 min (14 faces) on 16 vCPUs (AMD EPYC), summing to 4.8 min.", "r²SCAN relaxation in a fixed cell, 3 runs (spin-polarised, cell with vacuum): from 56 s (16 atoms, 84 k-points, 7 steps) to 12 min (64 atoms, 24 k-points, 8 steps) on 16 vCPUs (Intel Xeon), summing to 16 min.", "r²SCAN single point, 5 runs (spin-polarised): from 49 s (16 atoms, 1,020 k-points) to 5.3 min (64 atoms, 45 k-points, cell with vacuum) on 16 vCPUs (Intel Xeon), summing to 12 min.", "r²SCAN single point (32 atoms, 85 k-points, spin-polarised, cell with vacuum): 9.2 min on 32 vCPUs (Intel Xeon).", "Together these used 14 vCPU-hours.", "These runs were for 3 cuts of its faces together."]}}